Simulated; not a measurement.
{"material": "amorphous Fe₈₀B₁₂Ge₈", "nominal_atomic_percent": {"B": 12.0, "Fe": 80.0, "Ge": 8.0}, "how_its_cells_were_made": "The learned potential PET-OMat-S 1.0 cooled 4 melts of about 100 atoms (starting temperature 2600 to 2900 K) at 72 to 78 K/ps, with its pressure corrected to DFT's, to 45% of their starting temperature, and then to 300 K in a few ps. VASP, in r²SCAN at one k-point, with collinear spin from a ferromagnetic start, then relaxed each glass's atoms and volume at 0 K. So fast a quench leaves more disorder than a real glass has, and the composition may really crystallise or unmix.", "cell": "Number 4 of 4. One cell's values scatter about the glass's.", "atoms_in_the_cell": {"B": 12, "Fe": 80, "Ge": 8}, "structure": {"method": "A learned potential's quench, relaxed in r²SCAN by VASP.", "cubic_cell_side_angstrom": 10.448, "positions_angstrom": {"B": [[9.42, 2.52, 7.48], [10.37, 5.27, 1.27], [3.62, 1.79, 0.03], [2.97, 3.15, 1.07], [9.43, 6.5, 8.15], [4.23, 4.39, 1.21], [6.43, 4.77, 9.1], [1.34, 4.74, 8.76], [6.89, 0.2, 5.06], [4.84, 1.27, 4.03], [5.68, 6.67, 1.3], [7.52, 7.55, 6.05]], "Fe": [[2.06, 5.12, 0.68], [5.22, 0.44, 0.5], [9.65, 1.34, 9.27], [9.98, 4.51, 7.74], [6.55, 8.67, 1.3], [2.41, 4.27, 6.99], [4.69, 4.97, 7.7], [7.97, 0.02, 0.24], [5.45, 5.24, 2.95], [2.79, 10.23, 0.46], [9.31, 6.24, 5.95], [4.44, 8.21, 0.06], [6.49, 1.17, 8.67], [3.86, 9.25, 6.62], [4.99, 7.63, 8.14], [3.65, 6.55, 1.98], [1.49, 1.87, 0.28], [6.52, 4.59, 0.79], [7.89, 1.53, 2.73], [7.94, 1.33, 6.62], [7.86, 7.67, 8.01], [3.97, 9.26, 2.25], [5.26, 3.05, 9.73], [6.65, 2.27, 4.69], [3.36, 1.5, 2.3], [5.16, 9.53, 4.67], [3.08, 0.09, 4.27], [0.18, 2.44, 5.9], [7.48, 6.22, 4.45], [0.35, 6.36, 9.73], [2.58, 8.56, 8.81], [8.8, 3.89, 1.42], [3.86, 2.29, 7.81], [4.02, 2.87, 5.16], [2.3, 1.01, 6.41], [1.44, 6.07, 2.83], [0.05, 3.79, 10.16], [3.16, 6.88, 6.64], [5.6, 7.64, 3.23], [2.97, 3.7, 9.48], [9.67, 7.8, 3.75], [7.49, 4.06, 3.35], [5.18, 0.95, 6.23], [6.48, 9.4, 6.83], [0.31, 9.75, 0.47], [1.55, 8.69, 2.74], [0.01, 8.55, 8.72], [6.22, 3.16, 7.2], [9.62, 2.78, 3.74], [10.22, 7.29, 1.44], [3.3, 7.92, 4.33], [5.85, 4.55, 5.26], [1.08, 7.06, 4.98], [7.8, 6.46, 1.92], [9.64, 5.33, 3.42], [8.07, 3.28, 8.87], [7.33, 5.51, 7.32], [0.87, 3.53, 2.15], [0.81, 4.62, 5.09], [4.63, 5.6, 10.14], [2.06, 7.75, 0.59], [5.44, 2.76, 2.48], [9.4, 8.62, 6.23], [0.9, 6.46, 7.36], [9.71, 1.63, 1.2], [0.97, 0.67, 2.55], [8.64, 8.16, 10.34], [6.05, 0.11, 2.77], [8.87, 0.38, 4.54], [10.28, 0.4, 6.99], [6.6, 6.82, 9.91], [8.58, 5.53, 9.9], [3.17, 4.02, 2.92], [5.49, 7.11, 5.75], [6.37, 9.21, 9.37], [1.04, 2.61, 8.15], [4.34, 10.42, 8.7], [7.47, 8.73, 4.34], [8.48, 3.83, 5.8], [2.81, 6.24, 8.95]], "Ge": [[1.6, 0.34, 8.82], [3.43, 5.49, 4.73], [0.63, 9.93, 4.69], [7.16, 2.21, 0.54], [8.41, 9.96, 8.29], [1.49, 8.78, 6.71], [1.82, 2.37, 4.16], [8.82, 9.52, 2.25]]}}, "density": {"method": "The volume that VASP's r²SCAN gave after the learned potential's quench.", "known_error": "Against 31 measured amorphous metals it was 3% high on average, and its root-mean-square error in a change was 9%.", "g_per_cm3": 7.54}}